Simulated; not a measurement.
{"formula": "Mg5(BO3)3F", "space_group": "Pnma", "property": "point defect", "of": {"defect": "Si on B's site", "site": ["B", "8d", 0.0743, 0.576, 0.0354]}, "method": {"name": "HSE06 supercell at one k-point, with the atoms held where r²SCAN left them after a search in PBEsol, and corrected for its size", "program": "VASP 6.6.1, with our DFT code for the band gap and the permittivities, and pydefect 0.10.1 for the correction", "known_error": "Twenty donors' levels were 0.13 eV from measured ones on average, but the eight deeper than 0.1 eV were 0.3 off and the worst 1.2."}, "notes": ["Charges from +1 to −1 were calculated, in a supercell of 144 atoms whose images lie 9.1 Å apart. There, at one mean-value k-point, away from Γ, VASP relaxed twelve defect structures with PBEsol, and then, with r²SCAN, the best at each charge that the defect held. A relaxation stops, often at its first step in the second functional, once it is predicted to gain under 4 meV more in the first or 8 meV in the second, and that gain is counted. One that runs out of steps may have up to 50 meV left. The size correction (after Kumagai and Oba) uses a static permittivity of 6.5 to 7.2 by axis. Of two sites it is on the one that is lowest at a charge of +1, by 0.90 eV in PBEsol. Its other charges were started only there, and on another site its levels may differ.", "Only the nearest neighbours are listed, so longer bonds may be left out.", "The remaining notes are on the crystal's structure and ground state.", "The gap in r²SCAN is typically 20 to 30% too narrow, by our tests."], "caution": "Some of these results are doubtful; see the notes after them.", "values": {"host_band_gap_eV": 7.27, "stable_charges": [1, -1], "transition_levels": [{"charges": "+1/-1", "above_valence_band_eV": 5.29, "below_conduction_band_eV": 1.97}]}, "structure": {"cell": {"a": 10.046, "b": 14.822, "c": 4.528}, "sites": [["Mg", "4c", 0.0808, 0.25, 0.0027], ["Mg", "8d", 0.1312, 0.0571, 0.4996], ["Mg", "8d", 0.1515, 0.6487, 0.4891], ["B", "4c", 0.2223, 0.25, 0.4538], ["B", "8d", 0.0743, 0.576, 0.0354], ["O", "4c", 0.2537, 0.25, 0.7486], ["O", "8d", 0.0079, 0.1352, 0.8112], ["O", "8d", 0.0542, 0.5546, 0.7431], ["O", "8d", 0.1845, 0.5455, 0.194], ["O", "8d", 0.2007, 0.171, 0.2975], ["F", "4c", 0.4427, 0.25, 0.1849]], "relaxed_in": "r²SCAN", "starting_structure": "a calculated one from the Materials Project"}, "ground_state": {"method": "r²SCAN", "program": "our DFT code", "energy_above_hull_meV_per_atom": 0, "magnetic_order": "none"}, "notes_on_the_results": {"notes": ["VASP then ran HSE06 on three of the defect's structures and on the perfect cell, with the atoms held. Those are the states that were stable in r²SCAN or might become so, and the hybrid hasn't tested any other charge. The valence-band top is the perfect cell's highest level, moved by r²SCAN's step from its k-point to the true top, and the gap of 7.3 eV is HSE06's by our DFT code.", "As the Fermi level rises through the gap, the defect's charge goes from +1 to −1. (+1/−1) lies 5.29 eV above the valence-band top and 1.97 eV below the conduction-band bottom. It takes more than one electron at once (negative U), and there the charge 0 lies 0.60 eV higher.", "Counting from the valence-band top, the study from r²SCAN's energies, in the same gap, has (+1/−1) at 5.30 eV.", "At a charge of +1, it has 4 O at 1.60 to 1.73 Å, where B had 3 O at 1.39 Å, and lies 0.4 Å off the site. At a charge of −1, it has 3 O at 1.60 to 1.67 Å and 1 B at 1.95 Å, where B had 3 O at 1.39 Å, and lies 0.4 Å off the site.", "HSE06 often makes so wide a gap too narrow, by a few tenths of an eV or, in the widest, by over 2 eV, so levels may lie further from one edge or both than is given, and one just inside the true gap may be missed."]}, "run_times": {"this_property": ["Our DFT code, r²SCAN single point (72 atoms, 16 k-points): 11 s on 16 vCPUs (AMD EPYC).", "Our DFT code, HSE06 single point with band energies (72 atoms, 8 k-points, bands at 1 k-point): 3.1 min on 32 vCPUs (AMD EPYC).", "Our DFT code, r²SCAN single point with band energies (72 atoms, 32 k-points, bands at 4 k-points): 20 s on 16 vCPUs (AMD EPYC).", "Our DFT code, r²SCAN DFPT Γ-point phonons, permittivity and Born charges with their ground state (72 atoms, 16 k-points, further k-points of its own for the field's response): 5.1 min on 16 vCPUs (AMD EPYC).", "pydefect, finite-size charge corrections, 13 runs: 2 to 4 s each on 4 vCPUs (AMD EPYC), summing to 41 s.", "Its runs, timed or not, include those on the perfect crystal, and the semilocal search for the defect's structures."]}}